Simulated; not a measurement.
{"formula": "Li2SeO4·H2O", "space_group": "P2_1", "property": "Pockels effect", "method": {"name": "r²SCAN perturbation theory for χ⁽²⁾, the Raman tensors, the Born charges and the vibrations at Γ, in a clamped cell at 0 K and at low optical frequency", "program": "The DFT code, with our own scripts for combining those by Veithen, Gonze and Ghosez's formula", "known_error": "The error of these figures isn't known, since our tests against measurement counted no such run."}, "notes": ["The groups that contain hydrogen are held in one orientation here. In a real crystal such groups often turn or are disordered, which can average their share of the effect away.", "The remaining notes are on the crystal's structure and ground state.", "The gap in r²SCAN is typically 20 to 30% too narrow, by our tests."], "caution": "Some of these results are doubtful; see the notes after them.", "values": {"largest_r_pm_per_V": null, "largest_n3r_pm_per_V": null, "largest_n3r_over_the_permittivity_along_the_field_pm_per_V": null}, "structure": {"cell": {"a": 5.568, "b": 4.955, "c": 8.501, "beta": 107.4}, "sites": [["Li", "2a", 0.058, 0, 0.3989], ["Li", "2a", 0.1823, 0.4905, 0.0023], ["H", "2a", 0.4462, 0.0901, 0.3113], ["H", "2a", 0.4775, 0.1834, 0.4863], ["Se", "2a", 0.2175, 0.9916, 0.7931], ["O", "2a", 0.0564, 0.8702, 0.6121], ["O", "2a", 0.1089, 0.8613, 0.9366], ["O", "2a", 0.1736, 0.3209, 0.7909], ["O", "2a", 0.4163, 1.0303, 0.4127], ["O", "2a", 0.4862, 0.4131, 0.1726]], "relaxed_in": "r²SCAN", "starting_structure": "a calculated one from the Materials Project"}, "ground_state": {"method": "r²SCAN", "program": "dft", "energy_above_hull_meV_per_atom": 6, "magnetic_order": "none"}, "notes_on_the_results": {"notes": ["This run failed a check, so its figures are only in these notes, as calculated, and aren't given as values. The polar vibrations' springs are so weak, above all that of the one at 63 cm⁻¹, that an error of 0.06 eV/Å² in the force constants could change the result by more than a quarter. That vibration's kinetic energy is 81% O.", "The electrons' response keeps r²SCAN's own gap, which is about 5.1 eV on its k-mesh, though a mesh can miss the band edges. The cell is clamped, as above its acoustic resonances, so the part that a piezoelectric strain adds is left out.", "r in pm/V, with its electrons' and its ions' parts in brackets, and x along a, y along b and z normal to both: r₃₂ = +1.34 (+0.19, +1.16), r₅₂ = +1.14 (−0.04, +1.18), r₆₁ = +0.35 (+0.22, +0.14), r₆₃ = −0.32 (−0.04, −0.28), r₁₂ = +0.28 (+0.22, +0.05), r₄₁ = +0.20 (−0.04, +0.24), and the other independent entries are smaller.", "The largest coefficient for any polarisation of the light and direction of the field is 2.06 pm/V, for light polarised at θ = 32° from z and φ = 0° from x, and a field along b. The clamped permittivity along that field is 5.87.", "Of that coefficient, taken as positive, the electrons give +0.16 pm/V and the ions +1.90. The ions' largest parts come from the vibrations at 63 cm⁻¹ (+1.57 pm/V, with its kinetic energy 81% on O), 867 cm⁻¹ (−0.48 pm/V, with 87% on O and 12% on Se) and 295 cm⁻¹ (+0.47 pm/V, with 57% on H, 32% on O and 11% on Li). With the force constants stiffer by an assumed error of 0.06 eV/Å², the largest r would be about 1.42 pm/V. With them as much softer, it could change far more.", "The electrons' refractive index n at low frequency is 1.511 for light polarised at θ = 57° from z and φ = 0° from x; 1.529 at θ = 33° from z and φ = 180° from x; 1.548 along b (x lies along a, and z is normal to a and b). A field E changes the refractive index n by −n³rE/2.", "The product n³r reaches 7.17 pm/V, for about the same light and field as r.", "The ratio of n³r to the clamped permittivity along the field reaches 1.22 pm/V, for about the same light and field as r."]}, "run_times": {"this_property": ["r²SCAN DFPT Raman tensors and χ⁽²⁾ with their ground state (20 atoms, 24 k-points, 48-point k-mesh for the density and further k-points of its own for the field's response): 43 s on 16 vCPUs (AMD EPYC).", "r²SCAN DFPT Γ-point phonons, permittivity and Born charges with their ground state (20 atoms, 36 k-points, further k-points of its own for the field's response): 64 s on 16 vCPUs (Intel Xeon).", "Together these used 29 vCPU-minutes."]}}